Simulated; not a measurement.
{"formula": "Tl3Zn2MnF9", "space_group": "P-3m1", "property": "magnetic ground state among collinear orders", "method": {"name": "r²SCAN+U (U = 1.7 eV on Mn)", "program": "dft", "known_error": "On oxides and halides with a U in our tests, it told rightly whether a magnet has a net moment or is an antiferromagnet in 158 of 184, missed measured ordered moments by 0.3 μB on average, and gave an order to 10 of 11 that really have none. Its competing phases and elements may have used any of our builds. Put on one zero, their energies agreed within 0.13 meV per atom in nine of ten, but about one magnetic run in fifty ended in another state."}, "notes": ["The moments are spins alone, and a site's is that within a sphere whose radius is about 0.4 of its atom's shortest bond.", "The values with spin–orbit coupling rest on a further run, with no atom moved and the spins started along c. All the others leave it out.", "In our tests on five chlorides and bromides, the gap in r²SCAN with a U was up to 1.5 eV too narrow. We have tested no fluoride, whose gap may be several eV too narrow.", "With spin–orbit coupling a gap in r²SCAN+U is usually too narrow, so it needn't be nearer the real one than the gap without.", "The nearest spins form triangles, whose three spins can't all be opposed. So a non-collinear order, which this search leaves out, may be lower."], "caution": "Some of these results are doubtful; see the notes after them.", "values": {"magnetic_order": "antiferromagnetic", "kind_of_order_is_decided_in_this_method": true, "net_moment_μB_per_formula_unit": 0.0, "site_moments_μB": {"Mn": [4.28, -4.28]}, "with_spin_orbit": {"sizes_of_spin_moments_μB": {"Mn": 4.28}}, "without_it_on_the_same_k_points": {"sizes_of_spin_moments_μB": {"Mn": 4.28}}, "list_of_orders": [{"order": "the ground state's order (spins opposed in 2/3 of the Mn–Mn pairs at 5.88 Å and all at 7.21 Å)", "energy_meV_per_magnetic_atom": -1.4}, {"order": "spins opposed in 2/3 of the Mn–Mn pairs at 5.88 Å and none at 7.21 Å", "energy_meV_per_magnetic_atom": -1.4}, {"order": "spins opposed in none of the Mn–Mn pairs at 5.88 Å and all at 7.21 Å", "energy_meV_per_magnetic_atom": -0.1}, {"order": "parallel spins", "energy_meV_per_magnetic_atom": 0}]}, "structure": {"cell": {"a": 5.883, "c": 7.211}, "sites": [["Tl", "1a", 0, 0, 0], ["Tl", "2d", "1/3", "2/3", 0.3306], ["Zn", "2d", "1/3", "2/3", 0.837], ["Mn", "1b", 0, 0, 0.5], ["F", "3e", 0.5, 0, 0], ["F", "6i", 0.1701, 0.8299, 0.6722]], "relaxed_in": "r²SCAN+U (U = 1.7 eV on Mn)", "starting_structure": "a calculated one from the Alexandria database"}, "ground_state": {"method": "r²SCAN+U", "program": "dft", "energy_above_hull_meV_per_atom": 0}, "notes_on_the_results": {"notes": ["By their coarse meshes of k-points, the list's energies can be several meV off.", "Spins are opposed in 2/3 of the Mn–Mn pairs at 5.88 Å and in all at 7.21 Å. The spins form alternating (011) layers, 4.2 Å apart.", "This is the lowest state found from four collinear starts. The list's distances and energies, per Mn, are from rougher runs with fewer k-points, on the structure relaxed from parallel spins. With the full k-points, and relaxed only where that promised a gain, this state lies 1.4 meV per Mn below parallel spins. Relaxing this order promised next to no gain, so its structure is the one to which the parallel start relaxed.", "The ground state's band edges weren't searched for again with spin–orbit coupling, so its gap with that may be too wide."]}}